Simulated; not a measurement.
{"material": "amorphous SiO₂/largely crystalline HfO₂ with an oxide layer of 75% Dy and 25% Sm", "family": "dipole layers between amorphous silica and largely crystalline hafnia", "design": {"dopant": "Dy", "codopant": "Sm", "share": 25}, "added_cations_1e14_per_cm2": {"Dy": 5.44, "Sm": 1.81}, "method": "Learned potentials made this structure. NEP89 quenched the two films, and PET-MAD relaxed them, and then, with every mass set to 25 u, melted the middle of the stack at 5000 K, held it at 3200 K for 4.5 ps, cooled it to 1400 K in 9 ps and then to 100 K, and relaxed it. r²SCAN in our DFT code at 500 eV (PAW, Γ point, dipole correction) then relaxed it for up to 12 steps, towards 0.12 eV/Å. Atoms tagged 0 stayed where the potentials put them, and those tagged 2 moved as one body. The undoped stacks' and crystalline oxides' values were calculated beforehand in our DFT code, with the same PAW files. A threshold shift is the vacuum step of a blank, which is the same stack with a layer of HfO₂, less this stack's. The learned potential is poor for open 4f shells, so it melted Y in place of Dy, and only the DFT relaxation tells the two apart. There Dy is trivalent, with its 4f electrons held in the core, so their levels are left out of the gap. The learned potential is poor for open 4f shells, so it melted Y in place of Sm, and only the DFT relaxation tells the two apart. There Sm is trivalent, with its 4f electrons held in the core, so their levels are left out of the gap.", "check_against_measurements": "This method missed its check: for six elements, differences between mean shifts were 0.32 V off, where 0.25 was allowed and predicting no change gives 0.44. That supports a large change's direction, and not its size. The other quantities are unchecked. Measured with Dy alone, in other stacks: about −0.25 V from a 1 nm cap, of which an unknown share reached the interface (Van Elshocht et al., Journal of Vacuum Science and Technology B 27, 209, 2009). No measured shift was compared for Sm.", "limits": "There is no silicon channel, gate metal or fixed charge, and the layer was put at the interface by hand. The potentials have no explicit long-range electrostatics. PET-MAD's energies favour large dipoles more than r²SCAN's do, so it probably exaggerates differences between layers. The slab's free faces can set its gap. The melt's height is fixed by an assumed volume for each oxide, which the added thickness mostly repeats.", "note": "This is one small glass. Its step scatters from glass to glass by 0.6 to 1.2 V, depending on the layer, so only the mean of many is a prediction. A state's shares are as our DFT code divides it among the atoms, and another division would give other shares.", "caution": "Some of these results are doubtful; see the notes after them.", "zero_of_the_shifts": "The blank only adds HfO₂ to HfO₂, which should shift nothing, yet its vacuum step lies 0.26 ± 0.05 V from that of the stack with no layer, for an unknown cause. So the zero of these shifts is unsure by about that much, and those from the blank were mostly more negative than the measured ones.", "threshold_shift_of_all_cells_V": {"mean": -0.396, "standard_error": 0.062, "cells": 128, "mean_from_the_stack_with_no_layer": -0.131}, "r2SCAN": {"vacuum_step_hafnia_less_silica_eV": -1.399, "slab_gap_eV": 4.326, "highest_filled_state_shares": {"O": 0.95, "Si": 0.02, "Hf": 0.0, "Dy": 0.02, "Sm": 0.0}, "lowest_empty_state_shares": {"O": 0.42, "Si": 0.0, "Hf": 0.54, "Dy": 0.03, "Sm": 0.01}, "threshold_shift_V": -0.426, "largest_force_left_eV_per_angstrom": 0.172, "dopants": {"Dy": {"effective_coordination_number": 5.56, "oxygen_bond_angstrom": 2.273, "share_of_its_oxygens_on_Si": 0.52, "share_of_its_oxygens_on_Hf": 0.48}, "Sm": {"effective_coordination_number": 5.91, "oxygen_bond_angstrom": 2.39, "share_of_its_oxygens_on_Si": 0.79, "share_of_its_oxygens_on_Hf": 0.36}}, "Si_O_Si_bridges": 39, "oxygens_on_one_Si": 18, "O_O_bonds": 0}, "structure_from_the_learned_potentials": {"cell_angstrom": [10.5, 10.5, 29.0], "elements": "O Si O O O O O O Si Si O O O Si O O O Si O O Si O O O Si Si O Si Si Si Si O O O O O O Si Si O Si O Si O O O O O Si Si O O O Si O O O Si O O Si O Si O O Si Si O O O O O Hf O O O Hf O O O O O O O O O Hf O Hf O O O O O O O Hf O O O O O Hf O Hf O O O Hf O Hf Hf Hf O O O Hf O Hf Hf O O O Hf Hf O Hf O Hf O O Hf O O O Hf O Hf Hf Hf O Hf O O Dy O Dy Dy Sm Sm O O Dy Dy O O O O O O Dy O O O", "tags": "11000011000111110101000110110001100010001001010111000100100101010110100021211122221122221212212211122111121222221212111121122122212211111212211111111111111111111111", "positions_angstrom": [[0.217, 6.008, 11.695], [0.884, 1.042, 9.296], [7.84, 9.416, 5.619], [8.157, 5.403, 7.408], [1.144, 0.239, 5.866], [3.814, 4.537, 5.606], [7.18, 9.02, 10.233], [6.667, 0.966, 9.713], [5.002, 1.686, 6.141], [2.759, 5.348, 6.569], [5.724, 2.92, 5.395], [6.084, 4.067, 12.144], [4.624, 9.779, 9.921], [4.813, 0.273, 13.275], [8.686, 4.778, 12.713], [4.765, 6.734, 14.624], [7.448, 3.324, 8.917], [9.224, 5.507, 11.337], [1.737, 1.59, 7.988], [3.689, 0.448, 12.078], [8.158, 5.497, 5.781], [0.932, 2.723, 5.668], [3.029, 6.828, 5.987], [9.263, 4.765, 9.886], [8.396, 8.314, 11.003], [9.995, 9.21, 8.671], [9.833, 8.523, 10.127], [1.336, 7.14, 15.227], [6.322, 9.556, 6.185], [4.019, 7.942, 6.603], [8.679, 4.283, 8.458], [5.201, 5.582, 9.989], [8.158, 6.735, 11.089], [1.177, 5.092, 6.468], [6.14, 9.698, 7.803], [0.122, 8.522, 5.623], [0.952, 2.405, 13.292], [4.744, 5.787, 8.465], [5.435, 4.437, 5.85], [9.903, 0.354, 8.721], [4.949, 4.287, 11.026], [5.652, 0.36, 5.524], [0.051, 3.935, 6.245], [8.782, 3.529, 15.201], [9.838, 3.474, 7.64], [5.024, 3.015, 9.989], [8.956, 8.503, 7.659], [10.155, 7.088, 15.312], [0.12, 1.438, 12.218], [6.152, 2.36, 9.05], [4.578, 7.365, 8.039], [5.369, 8.294, 5.771], [9.338, 4.465, 5.292], [5.548, 8.126, 14.482], [8.583, 6.984, 5.38], [2.973, 9.179, 6.512], [0.346, 1.876, 10.63], [1.333, 9.26, 6.469], [5.412, 1.902, 7.686], [2.713, 8.548, 11.335], [9.041, 8.372, 6.037], [4.013, 0.939, 14.552], [1.845, 1.586, 6.368], [7.105, 7.838, 14.077], [5.596, 4.886, 7.412], [3.27, 9.944, 10.803], [6.137, 9.969, 9.403], [3.397, 1.702, 5.958], [9.056, 1.468, 12.739], [3.217, 5.222, 8.151], [0.969, 8.95, 8.026], [6.674, 5.241, 5.151], [6.448, 7.81, 23.423], [5.72, 3.641, 15.89], [10.404, 6.071, 23.796], [1.183, 4.592, 18.846], [6.578, 10.07, 17.03], [9.307, 2.526, 20.186], [2.346, 9.567, 23.843], [5.151, 9.559, 23.792], [2.665, 4.312, 22.019], [10.445, 4.323, 21.833], [4.53, 9.611, 19.978], [6.34, 2.927, 19.096], [2.347, 6.061, 23.837], [7.92, 0.813, 22.032], [6.446, 0.81, 23.419], [7.592, 9.564, 23.849], [7.742, 6.47, 18.183], [10.451, 0.814, 21.836], [3.959, 4.351, 17.89], [10.397, 2.574, 23.787], [2.67, 0.812, 22.028], [4.91, 9.141, 13.365], [5.201, 7.804, 21.834], [7.923, 7.817, 22.038], [10.107, 8.974, 16.541], [2.003, 6.332, 16.44], [4.958, 0.876, 17.654], [5.194, 4.309, 21.826], [2.34, 2.566, 23.838], [7.302, 1.052, 15.855], [5.345, 1.031, 19.626], [9.122, 9.502, 20.286], [9.962, 4.356, 19.63], [10.453, 7.828, 21.843], [1.654, 1.906, 15.919], [7.917, 4.318, 22.026], [3.785, 6.061, 22.31], [7.588, 2.563, 23.838], [9.035, 6.067, 22.322], [1.197, 4.316, 23.416], [2.52, 6.023, 18.382], [5.2, 0.806, 21.831], [0.027, 9.893, 18.262], [5.15, 6.055, 23.788], [5.085, 7.696, 19.493], [6.951, 5.953, 16.422], [10.355, 8.019, 19.686], [4.722, 5.428, 16.105], [5.146, 2.562, 23.785], [9.51, 7.493, 17.915], [4.325, 6.933, 17.753], [1.203, 7.817, 23.426], [1.197, 0.816, 23.421], [3.808, 6.033, 20.155], [3.786, 9.562, 22.315], [7.593, 6.06, 23.847], [9.03, 2.567, 22.313], [6.346, 5.91, 19.528], [10.402, 9.575, 23.807], [3.781, 2.563, 22.308], [4.037, 2.495, 20.183], [9.516, 1.906, 17.543], [6.685, 8.298, 18.423], [10.182, 2.098, 15.724], [1.468, 8.786, 15.436], [6.443, 4.311, 23.414], [9.252, 0.735, 19.26], [9.039, 9.567, 22.327], [2.671, 7.815, 22.031], [5.024, 4.268, 19.678], [7.326, 0.522, 18.839], [3.343, 4.292, 15.067], [7.435, 2.92, 13.263], [8.641, 4.606, 18.155], [3.838, 2.42, 16.256], [0.829, 8.074, 12.045], [8.311, 6.063, 14.616], [1.894, 0.295, 14.346], [8.951, 8.856, 12.412], [1.754, 6.705, 13.748], [2.152, 4.518, 13.223], [8.08, 10.116, 14.011], [6.312, 0.866, 13.145], [0.744, 10.436, 12.519], [5.463, 9.036, 15.818], [8.224, 9.145, 16.146], [1.68, 7.605, 19.207], [10.104, 0.189, 15.162], [7.409, 2.976, 17.104], [2.049, 0.119, 9.962], [9.299, 6.231, 20.156], [3.496, 4.412, 11.701]]}, "structure_after_r2SCAN": {"cell_angstrom": [10.5, 10.5, 29.0], "elements": "O Si O O O O O O Si Si O O O Si O O O Si O O Si O O O Si Si O Si Si Si Si O O O O O O Si Si O Si O Si O O O O O Si Si O O O Si O O O Si O O Si O Si O O Si Si O O O O O Hf O O O Hf O O O O O O O O O Hf O Hf O O O O O O O Hf O O O O O Hf O Hf O O O Hf O Hf Hf Hf O O O Hf O Hf Hf O O O Hf Hf O Hf O Hf O O Hf O O O Hf O Hf Hf Hf O Hf O O Dy O Dy Dy Sm Sm O O Dy Dy O O O O O O Dy O O O", "tags": "11000011000111110101000110110001100010001001010111000100100101010110100021211122221122221212212211122111121222221212111121122122212211111212211111111111111111111111", "positions_angstrom": [[0.163, 6.099, 11.649], [0.839, 1.091, 9.257], [7.84, 9.416, 5.619], [8.157, 5.403, 7.408], [1.144, 0.239, 5.866], [3.814, 4.537, 5.606], [7.143, 9.046, 10.246], [6.664, 0.972, 9.699], [5.002, 1.686, 6.141], [2.759, 5.348, 6.569], [5.724, 2.92, 5.395], [5.914, 4.297, 12.248], [4.58, 9.806, 9.833], [4.715, 0.742, 12.936], [8.614, 4.815, 12.612], [4.632, 7.106, 14.3], [7.448, 3.324, 8.917], [9.208, 5.519, 11.286], [1.737, 1.59, 7.988], [3.61, 0.797, 11.718], [8.158, 5.497, 5.781], [0.932, 2.723, 5.668], [3.029, 6.828, 5.987], [9.282, 4.832, 9.835], [8.358, 8.317, 10.971], [9.995, 9.21, 8.671], [9.786, 8.516, 10.113], [1.28, 7.325, 14.924], [6.322, 9.556, 6.185], [4.019, 7.942, 6.603], [8.679, 4.283, 8.458], [5.226, 5.625, 9.974], [8.077, 6.744, 11.128], [1.177, 5.092, 6.468], [6.14, 9.698, 7.803], [0.122, 8.522, 5.623], [0.842, 2.564, 13.176], [4.744, 5.787, 8.465], [5.435, 4.437, 5.85], [9.903, 0.354, 8.721], [4.898, 4.363, 11.014], [5.652, 0.36, 5.524], [0.051, 3.935, 6.245], [8.857, 3.577, 15.014], [9.838, 3.474, 7.64], [5.078, 3.052, 10.033], [8.956, 8.503, 7.659], [10.117, 7.451, 14.798], [0.024, 1.607, 12.082], [6.149, 2.37, 9.056], [4.578, 7.365, 8.039], [5.369, 8.294, 5.771], [9.338, 4.465, 5.292], [5.201, 8.601, 14.232], [8.583, 6.984, 5.38], [2.973, 9.179, 6.512], [0.345, 2.032, 10.509], [1.333, 9.26, 6.469], [5.412, 1.902, 7.686], [2.73, 8.706, 11.367], [9.041, 8.372, 6.037], [4.046, 1.654, 14.095], [1.845, 1.586, 6.368], [6.66, 8.56, 13.514], [5.596, 4.886, 7.412], [3.222, 10.054, 10.685], [6.111, 9.992, 9.385], [3.397, 1.702, 5.958], [8.953, 1.682, 12.512], [3.217, 5.222, 8.151], [0.969, 8.95, 8.026], [6.674, 5.241, 5.151], [6.397, 8.079, 22.953], [5.922, 3.921, 15.485], [10.354, 6.341, 23.326], [1.174, 4.767, 18.445], [6.617, 10.288, 16.656], [9.235, 2.82, 19.748], [2.296, 9.837, 23.373], [5.1, 9.828, 23.322], [2.614, 4.582, 21.549], [10.395, 4.592, 21.363], [4.521, 9.882, 19.497], [6.391, 3.186, 18.792], [2.296, 6.331, 23.367], [7.87, 1.082, 21.562], [6.396, 1.08, 22.949], [7.542, 9.833, 23.379], [7.743, 6.726, 17.663], [10.401, 1.084, 21.366], [4.036, 4.627, 17.457], [10.346, 2.844, 23.317], [2.62, 1.082, 21.558], [4.298, 9.696, 13.405], [5.151, 8.074, 21.364], [7.873, 8.087, 21.568], [10.095, 9.234, 16.124], [1.72, 6.411, 16.143], [5.053, 1.202, 17.24], [5.143, 4.578, 21.356], [2.29, 2.836, 23.368], [7.27, 1.254, 15.373], [5.366, 1.324, 19.201], [9.048, 9.722, 19.831], [9.927, 4.62, 19.176], [10.403, 8.098, 21.373], [1.808, 2.111, 15.684], [7.867, 4.588, 21.556], [3.734, 6.331, 21.84], [7.537, 2.833, 23.368], [8.985, 6.337, 21.852], [1.146, 4.585, 22.946], [2.478, 6.211, 17.981], [5.149, 1.075, 21.361], [0.047, 10.077, 17.886], [5.099, 6.324, 23.318], [5.049, 7.966, 19.003], [6.939, 6.421, 15.871], [10.339, 8.268, 19.224], [4.844, 5.723, 15.709], [5.095, 2.832, 23.315], [9.5, 7.728, 17.459], [4.249, 7.19, 17.287], [1.152, 8.087, 22.956], [1.147, 1.086, 22.951], [3.802, 6.282, 19.707], [3.736, 9.832, 21.845], [7.542, 6.33, 23.377], [8.98, 2.837, 21.843], [6.326, 6.181, 19.008], [10.352, 9.845, 23.337], [3.73, 2.832, 21.838], [4.022, 2.76, 19.706], [9.633, 2.1, 17.216], [6.696, 8.571, 18.016], [10.335, 2.324, 15.386], [1.529, 8.938, 15.214], [6.392, 4.581, 22.944], [9.341, 0.985, 18.908], [8.989, 9.837, 21.857], [2.621, 8.084, 21.561], [5.059, 4.542, 19.249], [7.416, 0.845, 18.351], [3.432, 4.611, 14.757], [7.278, 3.151, 13.412], [8.59, 4.862, 17.697], [3.896, 2.769, 15.974], [0.814, 8.195, 11.976], [8.096, 6.822, 13.901], [2.058, 0.426, 14.086], [8.954, 8.743, 12.422], [1.821, 6.865, 13.502], [2.08, 4.667, 13.039], [8.029, 10.448, 13.646], [6.264, 1.048, 12.746], [0.621, 10.59, 12.343], [5.255, 9.323, 15.672], [8.172, 9.308, 15.665], [1.666, 7.796, 18.802], [10.152, 0.413, 14.887], [7.511, 3.052, 16.821], [1.922, 0.071, 9.878], [9.268, 6.488, 19.696], [3.37, 4.47, 11.487]]}, "notes_on_the_results": {"known_limit": "Where our DFT code holds a lanthanide's 4f shell in the core, it uses pslibrary's PAW files with an added f projector. That projector was set by agreement with VASP, so a repeat in VASP isn't wholly independent. "}, "run_times": ["melt and quench of 2 cells with the learned potential PET-MAD, 64 runs (164 atoms): 2,102 to 5,793 s each on 4 vCPUs (AMD EPYC, Intel Xeon).", "r²SCAN relaxation in our DFT code, 128 runs (164 atoms): 162 to 1,256 s each on 16 vCPUs (AMD EPYC, Intel Xeon).", "HSE06 single point in our DFT code, 4 runs (164 atoms): 432 to 1,277 s each on 16 vCPUs (AMD EPYC, Intel Xeon)."]}